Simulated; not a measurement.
{"fragment": "BCl3", "formula": "BCl3", "face": "Cu(111)", "about": "Part of a network of reactions for the thermal atomic layer deposition of Cu on itself. The slab was cut from the crystal at rev-vdW-DF2's lattice (a = 3.608 Å), and is 6.2 Å thick, with its lowest 50% of atoms held. In rev-vdW-DF2's tests of this slab with Cl, CO and an adatom, a finer k-mesh than the energies' moved an energy of adsorption by up to 0.02 eV (1.4%), a wider cell (where the site was the same) by 0.03 eV (2.2%), and more held layers by 0.04 eV (3.0%), where the percentages are of those energies' mean size.", "method": "Plane-wave PAW DFT. rev-vdW-DF2 made the structures and vibrations, from starts that learned potentials proposed, and r²SCAN+rVV10, optB88-vdW and RPBE are single points on those structures. optB88-vdW is close kin to rev-vdW-DF2, so their agreement shows little, and RPBE has no dispersion, so it binds large fragments too weakly. A star marks what is adsorbed. Each fragment is alone in its cell on a clean face, where a film that grows is crowded and rough. Energies are electronic, with no zero-point energy unless they say so. The slab is Cu64, with its lowest 32 atoms held, in a cell of 0.90 nm² by 22.5 Å, with a dipole correction. Its k-mesh is 2×2 shifted for structures and 4×4 shifted for energies, which are extrapolated from a Gaussian smearing of 0.2 eV. Each energy had a search for lower electronic states. rev-vdW-DF2's also tested for a magnet, and the other methods have spin only where it found one. Free molecules and solids were relaxed in rev-vdW-DF2 too, in cells and meshes of their own, and each method has one cutoff for them and the slab. Atoms count as bonded within 1.22 times the sum of their covalent radii plus 0.1 Å, and hollows of different stacking aren't told apart. Wavenumbers are with the slab held still, so by the reduced mass the stretch of a bond to one of its atoms is too low, by up to about half where that atom is much the lighter.", "search": "The learned potential PET-MAD relaxed 112 starts, which were made by docking it at random sites. It then tried 64 changes to the lowest. Another learned potential relaxed 144 more starts. DFT relaxed 5 of the proposed structures.", "known_errors": ["Against 9 binding energies of H, O and small molecules on Ru, Rh and Ir, derived from measurements, the mean absolute error was 0.33 eV (29% of the mean size) in rev-vdW-DF2, 0.49 (43%) in r²SCAN+rVV10, 0.33 (29%) in optB88-vdW and 0.29 (25%) in RPBE. In rev-vdW-DF2, all of them were too strong. RPBE's error is mostly that of NH₃ and two alkanes, which it binds too weakly or not at all. In rev-vdW-DF2, 7 differences between them of over 0.2 eV (0.61 on average) were 25% off, and 100% had the right sign. So rev-vdW-DF2 missed our pass mark (0.2 eV and 25%, with differences under 50% off and 85% right in sign). Trends between faces are barely tested. No measured case had a halogen, a precursor or a large ligand, or was on Mo or a compound.", "A random 75 early fragments were searched again, about three times as hard and from another seed. In rev-vdW-DF2 that found a state over 0.1 eV lower (3% of a mean formation energy) in 6 of them, by at most 0.8 eV. The larger ones among them had had about 50 to 65 starts on PET-MAD, where later ones have 112."], "first_starts_that_became_something_else_on_PET-MAD": {"BCl2* + Cl*": 1}, "adsorption_energy_eV": {"reaction": "BCl3(g) → BCl3*", "rev-vdW-DF2": -0.41, "r²SCAN+rVV10": -0.8, "optB88-vdW": -0.4, "RPBE": 0.73, "range": "1.53 eV, 262% of their mean size (0.40 eV without RPBE)", "signs": "differ, but only by RPBE's"}, "formation_energy_eV": {"reaction": "3 HCl(g) + BH3(g) → BCl3* + 3 H2(g)", "rev-vdW-DF2": -2.82, "r²SCAN+rVV10": -3.22, "optB88-vdW": -2.83, "RPBE": -1.41, "range": "1.81 eV, 70% of their mean size (0.40 eV without RPBE)", "signs": "agree"}, "desorption": {"about": "Whole, by detailed balance with an ideal gas, assuming that every collision sticks with no barrier, on 15 sites a nm². It may react sooner. The adsorbate's atoms vibrate harmonically on a rigid slab, with imaginary modes and those under 50 cm⁻¹ raised to that, which understates the entropy of what is loosely bound.", "°C": [200, 300, 400], "rev-vdW-DF2_zero_point_change_on_adsorbing_eV": -0.02, "free_energy_of_adsorption_at_10_Pa_eV": {"rev-vdW-DF2": [0.77, 1.0, 1.23], "r²SCAN+rVV10": [0.37, 0.61, 0.84], "optB88-vdW": [0.78, 1.01, 1.24]}, "log10_rate_constant_per_s": {"rev-vdW-DF2": [12.0, 12.6, 13.0], "r²SCAN+rVV10": [7.8, 9.2, 10.1], "optB88-vdW": [12.1, 12.7, 13.1], "range": [4.3, 3.5, 3.0]}, "unbound_at_this_structure_or_too_weakly_bound_for_a_rate_in": ["RPBE"]}, "in_rev-vdW-DF2": {"bonded": "Cl to 1 Cu (×3); B to 3 Cu", "bonds_to_the_slab_Å": {"Cl1–Cu(s)": [2.49], "B2–Cu(s)": [2.34, 2.36, 2.39], "Cl3–Cu(s)": [2.48], "Cl4–Cu(s)": [2.49]}, "own_bonds_Å": {"Cl1–B2": 1.87, "B2–Cl3": 1.87, "B2–Cl4": 1.87}, "bader_charge_e": -0.53, "bader_charges_e": {"Cl1": -0.61, "B2": 1.3, "Cl3": -0.61, "Cl4": -0.61}, "work_function_eV": {"clean": 5.02, "with_it": 5.05}, "d_band_centre_of_the_bonded_atoms_when_clean_eV": -2.44, "largest_move_of_a_slab_atom_Å": 0.09, "wavenumbers_cm-1": "34 35 35 110 116 138 211 212 320 436 621 628", "poses_and_their_eV_above_it_on_the_structures_mesh": [["Cl to 1 Cu (×3); B to 3 Cu", 0.0], ["no bond to the slab", 0.09]], "structure_Å": "Cl1 0.00 0.00 2.56; B2 0.01 1.76 1.94; Cl3 -1.52 2.64 2.56; Cl4 1.53 2.65 2.55; Cu(s) -0.02 0.33 0.09; Cu(s) 1.25 2.53 0.09; Cu(s) -1.30 2.53 0.09"}, "run_times": ["a search for a fragment's poses with the learned potential PET-MAD (68 atoms): 272 s on 16 vCPUs (AMD EPYC).", "relaxations with a learned potential, and not DFT (68 atoms): 13 s on one shared H100.", "rev-vdW-DF2 relaxation of a slab, 6 runs (64 to 68 atoms): 33 to 335 s each on 16 vCPUs (AMD EPYC, Intel Xeon).", "rev-vdW-DF2 single point on a slab, with a search for lower electronic states, 3 runs (64 to 68 atoms): 61 to 586 s each on 16 vCPUs (AMD EPYC, Intel Xeon).", "r²SCAN+rVV10 single point on a slab, with a search for lower electronic states, 2 runs (64 to 68 atoms): 156 s each on 16 vCPUs (AMD EPYC).", "optB88-vdW single point on a slab, with a search for lower electronic states, 2 runs (64 to 68 atoms): 51 to 66 s each on 16 vCPUs (AMD EPYC).", "RPBE single point on a slab, with a search for lower electronic states, 2 runs (64 to 68 atoms): 42 to 55 s each on 16 vCPUs (AMD EPYC).", "rev-vdW-DF2 force constants of an adsorbate by finite differences in the DFT code (68 atoms): 421 s on 16 vCPUs (AMD EPYC)."]}